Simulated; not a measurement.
{"formula": "WB", "space_group": "I4_1/amd", "property": "Seebeck coefficient against doping and temperature", "of": {"carriers": "electrons"}, "method": {"name": "Boltzmann equation at a constant relaxation time, on HSE06's bands with spin–orbit coupling, as our own script fitted them to its levels and r²SCAN's", "program": "The DFT code and BoltzTraP2 26.3.1", "known_error": "In our tests on five undoped semimetals at 300 K, it had the wrong sign in two, and missed the measured coefficients by 8 to 79 μV/K, while it gave another, Fe₂VAl, a false gap of about 1 eV. In later tests with the DFT code on ScAs and WSi₂, whose bands overlap by over 1 eV, it had the right signs, and missed their small coefficients by up to 7 μV/K. Our only test on a doped crystal whose bands overlap by over 0.1 eV in r²SCAN was Cu₃SbSe₄, which is really a semiconductor, and there it missed measured coefficients by up to 370 μV/K."}, "notes": ["Each mass is that of one parabolic band with as many electrons and the same conductivity or Seebeck coefficient. Those are of the electrons alone, and count the undoped crystal's own among them. The Seebeck mass is null where no such band was found.", "The values without an axis are for grains of all orientations side by side.", "While one sign of carrier conducts, the coefficient depends on how the relaxation time changes with energy, and not on its length. The second set of values has scattering in proportion to the density of states, which in doped crystals missed measurements by more, nearly always falling short, and sometimes had the wrong sign. Among undoped semimetals it had the measured sign in CoSi, NbP, NbAs, TaAs and ScAs, but on r²SCAN's bands not in Fe₂VAl.", "Doping only moves the Fermi level in the static crystal's bands, which is crude at 10²¹ per cm³. Phonon drag and polarons are left out, and whether the crystal can be so doped or so heated isn't calculated."], "caution": "Some of these results are doubtful; see the notes after them.", "values": {"seebeck_coefficient_microvolt_per_K": null}, "structure": {"origin_choice": 2, "cell": {"a": 3.129, "c": 16.891}, "sites": [["W", "8e", 0, 0.25, 0.0719], ["B", "8e", 0, 0.25, 0.2188]], "relaxed_in": "r²SCAN", "starting_structure": "a measured one from the Crystallography Open Database"}, "ground_state": {"method": "r²SCAN", "program": "dft", "energy_above_hull_meV_per_atom": 0, "magnetic_order": "none"}, "notes_on_the_results": {"notes": ["The interpolation misses further points by about 14 meV, which is more than our check allows. So the figures are only a guide, and aren't counted as this crystal's values.", "The bands are r²SCAN's, corrected by a fit to HSE06's own levels at 57 k-points. Near the edges the fit misses a point that is left out of it by about 7 meV, on average.", "The bands have an overlap of 3.95 eV, against an overlap of 3.44 eV in r²SCAN with spin–orbit coupling. A narrow gap or an overlap can change much with the method, and these results with it.", "Within 0.3 eV of their bottom, the conduction bands have minima at a point near k = (0.21, 0.14, 0) (4 valleys). Here k is in the reciprocal axes of the conventional cell. Valleys with a barrier of under 15 meV between them count as one.", "BoltzTraP2 interpolated the bands from 819 k-points that symmetry leaves distinct, and misses further points in and around the overlap by about 14 meV.", "If the real crystal has a gap, even HSE06 may leave it too narrow or closed, since the structure was relaxed without one, which can move the bonds that set it.", "The undoped crystal's own electrons and holes change the coefficient by 10 μV/K or more up to 10²¹ per cm³ at 300 K, up to 10²¹ at 600 K and up to 10²¹ at 900 K, and the second set's often at heavier doping and lower temperature too. Those values hang on the overlap, and on giving electrons and holes the same relaxation time.", "The undoped values hang on the overlap, and the coefficient above all on the assumption that electrons and holes have the same relaxation time. At 300, 600 and 900 K the two sets disagree even in its sign, so the bands alone don't settle it.", "The highest power factor is sought among the dopings of 10¹⁷ to 10²¹ per cm³ that give the coefficient the carriers' own sign, and leave the Fermi level within 0.5 eV of the overlap. At 300, 600 and 900 K it is still rising at one of those limits. At 300, 600 and 900 K its coefficient is under 100 μV/K in size, so the carriers' own conduction of heat would leave a poor thermoelectric."]}, "run_times": {"this_property": ["r²SCAN+SOC single point with band energies, 11 runs (8 atoms, 675 k-points): from 6 s (bands at 11 k-points) to 15 s (bands at 128 k-points) on 16 vCPUs (AMD EPYC), summing to 2.1 min.", "Gaussian-process model of a hybrid's correction to the bands, 3 runs: 1 s each on 4 vCPUs (Intel Xeon), summing to 3 s.", "HSE06+SOC single point with band energies, 2 runs (8 atoms, 72 k-points, light settings): 4.6 min (bands at 19 k-points) and 5.0 min (bands at 24 k-points) on 16 vCPUs (AMD EPYC).", "BoltzTraP2, band interpolation and Boltzmann transport (8 atoms, 14 bands, 819 irreducible k-points): 48 s on 4 vCPUs (Intel Xeon).", "BoltzTraP2, band interpolation and search for valleys (8 atoms, 14 bands, 819 irreducible k-points): 38 s on 4 vCPUs (Intel Xeon).", "Together these used 3.2 vCPU-hours."]}}